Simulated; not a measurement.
{"formula": "CaSc4Pt5", "space_group": "P4/mmm", "property": "electric field gradients and quadrupole couplings", "method": {"name": "r²SCAN", "program": "dft", "known_error": "These runs use's own PAW data, which differ from the ground state's."}, "notes": ["The gradients are for atoms at rest. Vzz is the tensor's principal value of largest size. A coupling is the size of eQVzz/h, for the isotope's tabulated quadrupole moment Q (Stone, IAEA, INDC(NDS)-0833, 2021). A site's number counts its element's sites in the structure's order.", "Spin–orbit coupling is left out, which can move the gradients at and beside Pt. In our tests it moved some heavy elements' by next to nothing, and Bi's in Bi₂Se₃ by over half."], "caution": "Some of these results are doubtful; see the notes after them.", "structure": {"cell": {"a": 3.31, "c": 16.792}, "sites": [["Ca", "1a", 0, 0, 0], ["Sc", "2g", 0, 0, 0.2089], ["Sc", "2g", 0, 0, 0.4036], ["Pt", "1d", 0.5, 0.5, 0.5], ["Pt", "2h", 0.5, 0.5, 0.1237], ["Pt", "2h", 0.5, 0.5, 0.3114]], "relaxed_in": "r²SCAN", "starting_structure": "a calculated one from the Open Quantum Materials Database"}, "values": {"sites": {"Ca": {"Vzz_1e21_V_per_m2": -2.26, "asymmetry": 0.0, "isotope": "43Ca", "quadrupole_coupling_size_MHz": 2.23, "highest_NQR_line_MHz": 0.477}, "Sc1": {"Vzz_1e21_V_per_m2": 0.59, "asymmetry": 0.0, "isotope": "45Sc", "quadrupole_coupling_size_MHz": 3.16, "highest_NQR_line_MHz": 0.677}, "Sc2": {"Vzz_1e21_V_per_m2": 0.73, "asymmetry": 0.0, "isotope": "45Sc", "quadrupole_coupling_size_MHz": 3.9, "highest_NQR_line_MHz": 0.836}, "Pt1": {"Vzz_1e21_V_per_m2": -4.66, "asymmetry": 0.0, "Vzz_axis": "along c (towards a neighbouring Pt)"}, "Pt2": {"Vzz_1e21_V_per_m2": -5.38, "asymmetry": 0.0, "Vzz_axis": "along c"}, "Pt3": {"Vzz_1e21_V_per_m2": -4.63, "asymmetry": 0.0, "Vzz_axis": "along c"}}}, "ground_state": {"method": "r²SCAN", "program": "dft", "energy_above_hull_meV_per_atom": 1, "magnetic_order": "none"}, "notes_on_the_results": {"notes": ["By Löwdin's projections in the DFT code, Pt1's d orbitals hold 9.05 electrons, and dxy + dx²−y² − (dxz + dyz)/2 − dz² is +0.03, with z along the axis of Vzz; Pt2's d orbitals hold 9.10 electrons, and dxy + dx²−y² − (dxz + dyz)/2 − dz² is −0.04, with z along the axis of Vzz; Pt3's d orbitals hold 9.06 electrons, and dxy + dx²−y² − (dxz + dyz)/2 − dz² is +0.02, with z along the axis of Vzz. These counts move charge from anions to cations, so they compare only between sites with like neighbours, and to about 0.03 electron. A positive imbalance makes Vzz more positive, but uneven p orbitals, which aren't counted, often outweigh it.", "The gradient at Pt1, Pt2 and Pt3 is what is left of large parts that cancel.", "At Ca, Sc1 and Sc2, a coarser mesh of k-points may change the gradient by up to a quarter, or by 0.04 × 10²¹ V/m² where it is small.", "We haven't compared a gradient at Pt1, Pt2 and Pt3 with measurement, so the known error doesn't cover it."]}, "run_times": {"this_property": ["r²SCAN single point with electric field gradients (10 atoms, 2,166 k-points): 3.4 min on 4 vCPUs (Intel Xeon).", "r²SCAN single point with electric field gradients on a coarser k-mesh as a check (10 atoms, 1,024 k-points): 98 s on 4 vCPUs (Intel Xeon).", "r²SCAN single point (10 atoms, 484 k-points): 30 s on 4 vCPUs (AMD EPYC).", "Together these used 22 vCPU-minutes."]}}